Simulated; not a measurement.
{"formula": "Pu3O5N", "space_group": "C2/c", "property": "band gap", "method": {"name": "HSE06, without phonons or spin–orbit coupling", "program": "dft", "known_error": "We have no test on such magnets, and in our tests on four magnetic dioxides of actinides HSE06 missed the measured gap by 0.3 eV on average."}, "notes": ["The least direct gap is taken within one spin.", "HSE06's band edges were sought on its k-mesh, at points where the ground state's bands lie at or near their edges, and where its own levels pointed to a narrower gap. So a place that symmetry doesn't fix is usually taken from those bands, and is only rough.", "HSE06 with spin–orbit coupling isn't set up here for magnets.", "Spin–orbit coupling, which is left out, splits a partly filled f shell, and may change this gap markedly.", "Coordinates of k are in the reciprocal axes of the conventional cell.", "The remaining notes are on the crystal's structure and ground state.", "A partly filled 5f shell has several states in r²SCAN, and a calculation can end in one that is up to 0.1 eV per atom above the lowest, with another gap and another ranking of the magnetic orders.", "r²SCAN can give a metal moments that are too large, or that the real one lacks, and can choose the wrong order."], "caution": "The crystal's structure or ground state is in some doubt; see the notes after the results.", "values": {"band_gap_eV": 0.65, "gap_type": "indirect", "valence_top_at": "zone-boundary point k = (1, 0, 0)", "conduction_bottom_at": "near k = (0.19, 0, 0.27)", "least_direct_gap_eV": 0.72, "least_direct_gap_at": "zone-boundary point k = (1, 0, 0)", "band_gap_with_spin_orbit_eV": null}, "structure": {"cell": {"a": 12.048, "b": 5.39, "c": 7.531, "beta": 108.12}, "sites": [["Pu", "4a", 0, 0, 0], ["Pu", "8f", 0.1654, 0.4931, 0.3324], ["N", "4e", 0, 0.2182, 0.25], ["O", "4e", 0, 0.7303, 0.25], ["O", "8f", 0.1656, 0.2492, 0.0785], ["O", "8f", 0.168, 0.2531, 0.5877]], "relaxed_in": "r²SCAN", "starting_structure": "a calculated one from the Alexandria database"}, "ground_state": {"method": "r²SCAN", "program": "dft", "energy_above_hull_meV_per_atom": 56, "band_gap_eV": 0.0, "band_gap_with_spin_orbit_eV": 0.0, "magnetic_order": "ferromagnetic"}, "notes_on_the_results": {"notes": ["Both edges belong to the majority spin.", "The structure was relaxed as a metal's, since r²SCAN leaves it no gap.", "The remaining notes are on the crystal's structure and ground state.", "The ground state's moments on plutonium are the spins alone, without the orbital moments that spin–orbit coupling brings. The real moments on plutonium, and their order, may be quite different, or they may vanish.", "r²SCAN puts the filled 5f levels of plutonium too high and the empty ones too low, which can close a gap, and then makes its magnetic order unreliable. Such salts are usually insulators, so the real crystal may well have a gap."]}, "run_times": {"this_property": ["HSE06 single point with band energies, 3 runs (18 atoms, 75 k-points, spin-polarised): from 13 min (bands at 5 k-points) to 39 min (bands at 12 k-points) on 16 vCPUs, summing to 71 min.", "PBEsol+U single point, 2 runs (18 atoms, 15 k-points, spin-polarised): 24 to 58 s each on 4 vCPUs (Intel Xeon).", "PBEsol+U search for the lowest filling of the orbitals (18 atoms, 15 k-points, spin-polarised, light settings): 2.6 min on 4 vCPUs (Intel Xeon).", "Together these used 19 vCPU-hours."]}}